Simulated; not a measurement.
{"formula": "Rb8Sb2S", "space_group": "Immm", "property": "Mössbauer parameters", "of": {"nucleus": "121Sb"}, "method": {"name": "r²SCAN+rVV10", "program": "dft", "known_error": "In our tests its isomer shifts missed 16 measured ones by 0.5 mm/s on average, and its quadrupole couplings missed 83 measured ones of various elements, three of them Sb's, by 10% in the median."}, "notes": ["The parameters are for atoms at rest. Velocities are for the γ ray of 37.13 keV. The coupling is eQVzz, for the ground level's tabulated quadrupole moment Q of −543 mb (Stone, IAEA, INDC(NDS)-0833, 2021).", "The isomer shift is against InSb, from the density at the nucleus by a straight line that is fitted to the measured shifts of 16 sites. In our tests that line put InSb itself at +0.47 mm/s, and not at zero. How well it ranks similar crystals hasn't been tested.", "Spin–orbit coupling is left out, which can move the gradients at and beside Sb. In our tests it moved some heavy elements' by next to nothing, and Bi's in Bi₂Se₃ by over half.", "The remaining notes are on the crystal's structure and ground state.", "Without spin–orbit coupling, a narrow gap in r²SCAN+rVV10 of a compound of Sb, Te, Hg or Tl can be too wide as well as too narrow."], "structure": {"cell": {"a": 6.112, "b": 8.105, "c": 18.566}, "sites": [["Rb", "4g", 0, 0.2503, 0], ["Rb", "4i", 0, 0, 0.2019], ["Rb", "8l", 0, 0.2505, 0.3612], ["Sb", "4j", 0.5, 0, 0.325], ["S", "2b", 0, 0.5, 0.5]], "relaxed_in": "r²SCAN+rVV10", "starting_structure": "a calculated one from the Alexandria database"}, "values": {"sites": {"Sb": {"isomer_shift_mm_per_s": 1.03, "quadrupole_coupling_mm_per_s": 2.62, "Vzz_1e21_V_per_m2": -5.98, "asymmetry": 0.53, "Vzz_axis": "along a"}}}, "ground_state": {"method": "r²SCAN+rVV10", "program": "dft", "energy_above_hull_meV_per_atom": 20, "magnetic_order": "none"}, "notes_on_the_results": {"notes": ["By Löwdin's projections, Sb's valence shell holds 1.78 s and 4.81 p electrons, of which the p orbital along the axis of Vzz holds 1.62 electrons, and the two across it 1.59 each on average. These counts move charge from anions to cations, so they compare only between sites with like neighbours, and to about 0.03 electron. In our tests an imbalance of under 0.2 electron followed the gradient poorly. In a few test crystals an s electron was worth about −19 mm/s of shift, and a p electron +1.", "The remaining notes are on the crystal's structure and ground state.", "The crystal's relaxation began in space group C2/m with 11 atoms in the primitive cell, and ended within 0.03 Å of the higher symmetry of space group Immm."]}, "run_times": {"this_property": ["r²SCAN+rVV10 single point with electric field gradients (11 atoms, 100 k-points): 17 s on 16 vCPUs (Intel Xeon).", "r²SCAN+rVV10 single point (11 atoms, 100 k-points): 16 s on 16 vCPUs (Intel Xeon).", "Together these used 8.8 vCPU-minutes."]}}